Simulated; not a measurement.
{"formula": "MgPdCuGe", "space_group": "F-43m", "property": "orbital make-up of the electronic states", "method": {"name": "r²SCAN, with Löwdin's projections of the states", "program": "our DFT code", "known_error": "In our tests on 61 crystals, our DFT code and VASP agreed within 0.05 eV on a centre and 1 point on a share nine times in ten, but another choice of orbitals often changes a share by 10 to 60% of itself, and typically moves a centre by 0.1 eV, or by 0.3 for an early metal's d and 0.7 for a metal's p."}, "notes": ["Our DFT code projects the states on free atoms' orbitals, made orthogonal by Löwdin's method, and our own script averages over energy, so counts and shares are approximate.", "A shell's centre is the mean energy of the middle 80% of its filled states, over all its element's atoms, and its marks are the means around their 10% and 90% points. Its count includes its share of the bonds, so a formally empty shell has one too.", "Energies are from the Fermi level, and states are counted down to −12 eV, or −17 for Ge 4s and Ge 4p. A shell may have gaps between its marks, so its centre is a mean and needn't be a level. Weight in a distant band can pull a mark far out, and the centre too.", "Densities of states are of both spins, and are converged to about 5%, except beside narrow peaks and in dips. Those at the Fermi level are averaged over about 0.1 eV, so beside a steep edge they take in its tail.", "The rest of the states lies in shells that aren't named, such as most elements' outer s, or in no orbital, as between the atoms. Most metals' empty p shells aren't projected on, so their neighbours' counts and shares take in part of that weight."], "structure": {"cell": {"a": 6.165}, "sites": [["Mg", "4a", 0, 0, 0], ["Pd", "4c", 0.25, 0.25, 0.25], ["Cu", "4d", 0.75, 0.75, 0.75], ["Ge", "4b", 0.5, 0.5, 0.5]], "relaxed_in": "r²SCAN", "starting_structure": "a calculated one from the Open Quantum Materials Database"}, "values": {"filled_shells": {"Pd 4d": {"electrons_per_atom": 9.5, "centre_eV": -3.62, "lower_mark_eV": -5.3, "upper_mark_eV": -1.9}, "Cu 3d": {"electrons_per_atom": 9.8, "centre_eV": -3.43, "lower_mark_eV": -4.5, "upper_mark_eV": -2.5}, "Ge 4s": {"electrons_per_atom": 1.6, "centre_eV": -9.09, "lower_mark_eV": -10.8, "upper_mark_eV": -2.0}, "Ge 4p": {"electrons_per_atom": 3.5, "centre_eV": -3.85, "lower_mark_eV": -6.5, "upper_mark_eV": -0.7}}, "states_at_the_fermi_level_per_eV_per_atom": 0.27, "mean_states_per_eV_per_atom_in_ranges_from_the_fermi_level": {"−1.5 to 0 eV": 0.39, "−0.3 to 0 eV": 0.29, "0 to 0.3 eV": 0.25, "0 to 1.5 eV": 0.17}, "shares_at_the_fermi_level_percent": {"Ge 4p": 42, "Pd 4d": 18, "Ge 4s": 10, "Cu 3d": 7, "the rest": 23}, "states_at_the_fermi_level_per_eV_per_atom_of_its_element": {"Pd 4d": 0.2, "Cu 3d": 0.081, "Ge 4s": 0.11, "Ge 4p": 0.45}}, "ground_state": {"method": "r²SCAN", "program": "our DFT code", "energy_above_hull_meV_per_atom": 100, "magnetic_order": "none"}, "notes_on_the_results": {"notes": ["Within 1.5 eV of the Fermi level the density of states, per eV and atom and averaged over about 0.1 eV, is highest (0.61) at the lower end of that range. Within 1.5 eV of the Fermi level it is lowest (0.100) at +1.20 eV."]}, "run_times": {"this_property": ["Our DFT code, r²SCAN single point with density of states (4 atoms, 10×10×10 k-mesh, 18×18×18 k-mesh for the density of states): 27 s on 4 vCPUs (Intel Xeon)."]}}